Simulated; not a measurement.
{"formula": "Ca2LaAg2Sn2", "space_group": "R-3m", "property": "Bader charges", "method": {"name": "r²SCAN, with Bader's analysis of the density", "program": "our DFT code", "known_error": "In our tests on over 100 crystals, our DFT code's and VASP's mean charges of an element differed by 0.01 e in the median, and by about 0.3 e at most, in perchlorates, where our DFT code's match a calculation with all the electrons."}, "notes": ["A Bader charge is not an oxidation state: in a salt it's usually smaller, and in an alloy it also counts how the atoms share the space.", "Our own script averages the atoms' charges, and gives any maximum of the density on a bond between two like atoms of a non-metal or metalloid to those atoms.", "Electrons between the atoms, as in an electride, count as an atom's unless the density has a maximum there.", "The values leave out spin–orbit coupling."], "values": {"mean_charges_e": {"Ca": 1.29, "La": 1.52, "Ag": -0.8, "Sn": -1.25}, "mean_basin_volumes_Å3": {"Ca": 16.7, "La": 25.2, "Ag": 28.6, "Sn": 38.1}}, "structure": {"cell": {"a": 4.842, "c": 28.39}, "sites": [["Ca", "6c", 0, 0, 0.1296], ["La", "3a", 0, 0, 0], ["Ag", "6c", 0, 0, 0.4069], ["Sn", "6c", 0, 0, 0.2579]], "relaxed_in": "r²SCAN", "starting_structure": "a calculated one from the Alexandria database"}, "ground_state": {"method": "r²SCAN", "program": "our DFT code", "energy_above_hull_meV_per_atom": 82, "magnetic_order": "none"}, "run_times": {"this_property": ["Our DFT code, r²SCAN single point with Bader charges (7 atoms, 500 k-points): 28 s on 4 vCPUs (Intel Xeon)."]}}